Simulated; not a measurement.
{"step": "CpH* → (Cp)* + H*", "abbreviations": {"CpH": "cyclopentadiene, C5H6", "Cp": "cyclopentadienyl, C5H5"}, "face": "IrSi(011)", "about": "Part of a network of reactions for the thermal atomic layer deposition of IrSi on itself. The slab was cut from the crystal at rev-vdW-DF2's lattice (a = 5.556, b = 3.295, c = 6.265 Å), and is 7.4 Å thick, with its lowest 50% of atoms held and Si outermost. In rev-vdW-DF2 it had the lowest surface energy, by only 1 to 3%, of 38 endings of 9 low-index faces that aren't polar, each in its smallest cell, at chemical potentials midway between those of the film's equilibria with its two neighbouring solids. In rev-vdW-DF2's tests of this slab with Cl, CO and an adatom, a finer k-mesh than the energies' moved an energy of adsorption by up to 0.03 eV (1.6%), and more held layers by 0.07 eV (4.1%), where the percentages are of those energies' mean size.", "method": "Plane-wave PAW DFT in our DFT code. rev-vdW-DF2 made the structures and vibrations, from starts that learned potentials proposed, and r²SCAN+rVV10, optB88-vdW and RPBE are single points on those structures. optB88-vdW is close kin to rev-vdW-DF2, so their agreement shows little, and RPBE has no dispersion, so it binds large fragments too weakly. A star marks what is adsorbed. Each fragment is alone in its cell on a clean face, where a film that grows is crowded and rough. Energies are electronic, with no zero-point energy unless they say so. The slab is Ir48Si48, with its lowest 48 atoms held, in a cell of 1.57 nm² by 25 Å, with a dipole correction. Its k-mesh is 2×2 shifted for structures and 2×2 shifted for energies, which are extrapolated from a Gaussian smearing of 0.2 eV. Each energy had a search for lower electronic states. rev-vdW-DF2's also tested for a magnet, and the other methods have spin only where it found one. Wavenumbers are with the slab held still, so by the reduced mass the stretch of a bond to one of its atoms is too low, by up to about half where that atom is much the lighter. Reactants and products are each at their lowest found, and apart, from runs that aren't among those timed here. Free molecules and solids were relaxed in rev-vdW-DF2 too, in cells and meshes of their own, and each method has one cutoff for them and the slab. Atoms count as bonded within 1.22 times the sum of their covalent radii plus 0.1 Å, and hollows of different stacking aren't told apart.", "search": "The learned potential PET-MAD began 18 scans and 40 guesses with the bonds half made, and refined the lowest, which it also tried at 24 other places. Another learned potential climbed from 32 copies of the lowest tops. DFT tried 3 of the lowest paths, and a lower one may exist. Moves between sites and conformers are taken to be faster than the step. One calculator jumped between all these structures, which is the likely cause of any warning on its trajectory's energy.", "known_errors": ["Against 15 barriers of small molecules on Ru, Rh, Ir and NiAl, derived from measurements (three are those of functionals that match molecular beams, one of them RPBE), the mean absolute error was 0.41 eV (46% of the mean size) in rev-vdW-DF2, 0.50 (55%) in r²SCAN+rVV10, 0.35 (39%) in optB88-vdW and 0.16 (18%) in RPBE. On average rev-vdW-DF2 put the 7 from the gas 0.56 eV (77%) too low, the 5 splittings on the surface 0.29 eV (31%) too low and the 3 recombinations 0.28 eV (22%) too high. In rev-vdW-DF2, 29 differences between them of over 0.2 eV (0.87 on average) were 58% off, and 86% had the right sign. So rev-vdW-DF2 missed our pass mark (0.2 eV and 25%, with differences under 50% off and 85% right in sign). RPBE met it. Trends between faces are barely tested. No measured case had a halogen, a precursor or a large ligand, or was on Mo or a silicide.", "A random 162 steps were searched again on PET-MAD alone, about three times as hard and from another seed. In rev-vdW-DF2 its top was over 0.1 eV lower (about 14% of a typical barrier) in 24, and that much higher in 11. Only 10 of the lower ones were converged saddles that lead to the products, and those were at most 0.5 eV lower.", "As a test of the program alone, VASP made r²SCAN+rVV10 single points on the same structures for 1099 steps of smaller fragments without spin. Its barriers differed from our DFT code's by a mean 0.004 eV (0.6% of their mean size), and by at most 0.03."], "outcome": "The top is a saddle that was converged on DFT's forces, with a negative curvature along its mode. DFT relaxations from its two sides gave the structures before and after it. Those could stop at 0.05 eV/Å, so either may be a shelf and no true minimum.", "top_above_the_reactants_eV": {"rev-vdW-DF2": 0.99, "r²SCAN+rVV10": 1.04, "optB88-vdW": 1.05, "RPBE": 1.07, "range": "0.08 eV, 8% of their mean size (0.06 eV without RPBE)"}, "top_above_the_free_molecule_eV": {"rev-vdW-DF2": -0.89, "r²SCAN+rVV10": -1.23, "optB88-vdW": -0.68, "RPBE": 0.39, "range": "1.62 eV, 203% of their mean size (0.55 eV without RPBE)", "signs": "differ, but only by RPBE's"}, "reaction_energy_eV": {"rev-vdW-DF2": 0.41, "r²SCAN+rVV10": 0.36, "optB88-vdW": 0.42, "RPBE": 0.34, "range": "0.08 eV, 21% of their mean size (0.06 eV without RPBE)", "signs": "agree"}, "rates": {"about": "By transition-state theory, at kT/h over the highest in free energy of the top and the two sides, with no tunnelling, diffusion or count of equivalent paths. Where two fragments meet, a constant is per site, and is to be multiplied by both coverages. The adsorbate's atoms vibrate harmonically on a rigid slab, with imaginary modes and those under 50 cm⁻¹ raised to that, which understates the entropy of what is loosely bound.", "°C": [200, 300, 400], "forward": {"rev-vdW-DF2_zero_point_change_to_the_top_eV": -0.19, "rev-vdW-DF2_prefactor_over_the_top_at_300_°C_per_s": "1.2e+13", "log10_rate_constant_per_s": {"rev-vdW-DF2": [4.5, 6.1, 7.2], "r²SCAN+rVV10": [3.9, 5.6, 6.8], "optB88-vdW": [3.8, 5.5, 6.7], "RPBE": [3.6, 5.3, 6.6], "range": [0.9, 0.8, 0.6], "range_without_RPBE": [0.7, 0.6, 0.5]}}, "backward": {"rev-vdW-DF2_zero_point_change_to_the_top_eV": -0.05, "rev-vdW-DF2_prefactor_over_the_top_at_300_°C_per_s": "4.6e+12", "log10_rate_constant_per_s": {"rev-vdW-DF2": [7.0, 8.1, 8.8], "r²SCAN+rVV10": [5.9, 7.1, 8.0], "optB88-vdW": [6.4, 7.5, 8.3], "RPBE": [5.4, 6.7, 7.6], "range": [1.6, 1.4, 1.2], "range_without_RPBE": [1.1, 1.0, 0.8]}}, "from_the_gas": {"about": "Of an ideal gas that is trapped at every collision, and then either leaves or takes this step, on 15 sites a nm².", "collisions_per_site_and_s_at_10_Pa": [9900.0, 9000.0, 8300.0], "log10_chance_per_collision": {"rev-vdW-DF2": [0.0, 0.0, 0.0], "r²SCAN+rVV10": [0.0, 0.0, 0.0], "optB88-vdW": [0.0, 0.0, -0.1], "RPBE": [-8.5, -7.9, -7.4], "range": [8.5, 7.9, 7.4], "range_without_RPBE": [0.0, 0.0, 0.1]}}}, "in_rev-vdW-DF2": {"apart": {"CpH*": "C to 1 Ir (×2); C to 1 Si (×2)", "(Cp)*": "C to 1 Ir; C to 1 Si (×2)", "H*": "H to 1 Ir"}, "along_the_path": {"before": {"eV_against_the_top_on_the_structures_mesh": -0.99, "parting_C7–H9_Å": 1.1, "bonded": "C to 1 Ir (×2); C to 1 Si (×2)"}, "top": {"eV_against_the_top_on_the_structures_mesh": 0.0, "parting_C7–H9_Å": 1.6, "bonded": "C to 1 Ir; C to 1 Si (×2); H to 1 Ir"}, "after": {"eV_against_the_top_on_the_structures_mesh": -0.48, "parting_C7–H9_Å": 2.55, "bonded": "C to 1 Ir; C to 1 Si; H to 1 Ir"}}, "at_the_top": {"bonds_to_the_slab_Å": {"C3–Ir(s)": [2.4], "C5–Si(s)": [1.97], "H9–Ir(s)": [1.71], "C10–Si(s)": [2.0]}, "own_bonds_Å": {"C1–C3": 1.4, "C3–C5": 1.51, "C5–C7": 1.49, "C1–C10": 1.5, "C7–C10": 1.48}, "bader_charge_e": -0.93, "bader_charges_e": {"C1": -0.09, "C3": -0.09, "C5": -0.52, "C7": -0.05, "C10": -0.48}, "work_function_eV": {"clean": 4.95, "with_it": 4.39}, "d_band_centre_of_the_bonded_atoms_when_clean_eV": -2.11, "largest_move_of_a_slab_atom_Å": 0.19, "wavenumbers_cm-1": "787i 112 156 203 222 333 418 563 620 737 761 771 804 822 883 888 893 901 934 942 1002 1057 1195 1225 1243 1315 1403 1423 2997 3034 3094 3099 3118", "structure_Å": "C1 0.00 0.00 1.80; H2 -1.05 -0.30 1.83; C3 0.47 1.31 1.68; H4 -0.16 2.20 1.70; C5 1.95 1.36 1.96; H6 2.30 2.07 2.73; C7 2.33 -0.07 2.17; H8 3.20 -0.36 2.76; H9 3.14 -0.39 0.83; C10 1.14 -0.94 2.06; H11 1.01 -1.75 2.78; Ir(s) 0.37 0.64 -0.62; Si(s) 2.47 1.85 0.13; Ir(s) 3.04 -0.35 -0.88; Si(s) 1.11 -1.56 0.16"}}, "notes": ["No barrier was sought between the gas and its adsorbed state."], "run_times": ["a search for a fragment's poses with the learned potential PET-MAD (107 atoms): 676 s on 16 vCPUs (AMD EPYC).", "a search for a step's saddles with the learned potential PET-MAD (107 atoms): 502 s on 16 vCPUs (Intel Xeon).", "rev-vdW-DF2 search for a saddle and its ends in our DFT code, with the learned potential PET-MAD choosing the steps, 2 runs (107 atoms): 687 to 781 s each on 16 vCPUs (AMD EPYC, Intel Xeon).", "rev-vdW-DF2 relaxation of a slab in our DFT code (96 atoms): 55 s on 16 vCPUs (AMD EPYC).", "rev-vdW-DF2 single point on a slab in our DFT code, with a search for lower electronic states, 3 runs (96 to 107 atoms): 29 to 333 s each on 16 vCPUs (AMD EPYC).", "r²SCAN+rVV10 single point on a slab in our DFT code, with a search for lower electronic states, 2 runs (96 to 107 atoms): 116 to 359 s each on 16 vCPUs (AMD EPYC, Intel Xeon).", "optB88-vdW single point on a slab in our DFT code, with a search for lower electronic states, 2 runs (96 to 107 atoms): 31 to 49 s each on 16 vCPUs (AMD EPYC).", "RPBE single point on a slab in our DFT code, with a search for lower electronic states, 2 runs (96 to 107 atoms): 21 to 35 s each on 16 vCPUs (AMD EPYC).", "searches for saddles and their ends with a learned potential, and not DFT (107 atoms): 29 s on one shared H100.", "rev-vdW-DF2 force constants of an adsorbate by finite differences in our DFT code, 2 runs (107 atoms): 641 to 943 s each on 16 vCPUs (AMD EPYC, Intel Xeon)."]}